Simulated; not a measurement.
{"formula": "Ca3C3S", "space_group": "Cm", "property": "Bader charges", "method": {"name": "r²SCAN, with Bader's analysis of the density", "program": "our DFT code", "known_error": "In our tests on over 100 crystals, our DFT code's and VASP's mean charges of an element differed by 0.01 e in the median, and by about 0.3 e at most, in perchlorates, where our DFT code's match a calculation with all the electrons."}, "notes": ["Sites are numbered by element in the order of the structure's list, and are given only where an element's atoms differ by 0.05 e or more.", "A Bader charge is not an oxidation state: in a salt it's usually smaller, and in an alloy it also counts how the atoms share the space.", "Our own script averages the atoms' charges, and gives any maximum of the density on a bond between two like atoms of a non-metal or metalloid to those atoms.", "The remaining notes are on the crystal's structure and ground state.", "The gap in r²SCAN is typically 20 to 30% too narrow, by our tests."], "structure": {"cell": {"a": 7.279, "b": 3.916, "c": 9.679, "beta": 109.31}, "sites": [["Ca", "2a", 0, 0, 0], ["Ca", "2a", 0.1827, 0, 0.6874], ["Ca", "2a", 0.3779, 0, 0.326], ["C", "2a", 0.5975, 0, 0.8469], ["C", "2a", 0.6749, 0, 0.9917], ["C", "2a", 0.7471, 0, 0.1369], ["S", "2a", 0.7729, 0, 0.5048]], "relaxed_in": "r²SCAN", "starting_structure": "a calculated one from the Open Quantum Materials Database"}, "values": {"mean_charges_e": {"Ca": 1.49, "C": -0.98, "S": -1.53}, "charges_of_unlike_sites_e": {"Ca1": 1.43, "Ca2": 1.52, "Ca3": 1.51, "C1": -0.82, "C2": -1.26, "C3": -0.84}, "mean_basin_volumes_Å3": {"Ca": 13.9, "C": 18.0, "S": 34.4}}, "ground_state": {"method": "r²SCAN", "program": "our DFT code", "energy_above_hull_meV_per_atom": 119, "magnetic_order": "none"}, "notes_on_the_results": {"notes": ["The remaining notes are on the crystal's structure and ground state.", "Another structure of this formula, one from OQMD in space group Cm too but with its atoms arranged differently, lies 40 meV per atom below the crystal."]}, "run_times": {"this_property": ["Our DFT code, r²SCAN single point with Bader charges (7 atoms, 288 k-points): 20 s on 4 vCPUs (Intel Xeon)."]}}